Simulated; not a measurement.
{"formula": "LiNd6O4(BO3)3F2", "space_group": "C2/c", "property": "refractive index and optical absorption", "method": {"name": "r²SCAN by independent particles, moved to HSE06's gap, without excitons, local fields, phonons or spin–orbit coupling", "program": "our DFT code", "known_error": "We have no test with 4f electrons held in the core, and in our tests on 54 other crystals with direct gaps over 1.2 eV, it missed the refractive index measured below the gap by 3% on average."}, "notes": ["The 4f electrons of Nd are held in the core, so every transition from or to them is missing, and the real crystal can absorb light below these onsets.", "Coordinates of k are in the reciprocal axes of the conventional cell.", "The remaining notes are on the crystal's structure and ground state.", "Nd is calculated as trivalent, with its 4f electrons held in the core, so their moment and levels are left out. Its PAW file is pslibrary's, regenerated with an added f projector that was set by agreement with VASP.", "The gap in r²SCAN is usually too narrow, but the 4f levels that are left out, above all Pr's and Tb's, can really lie inside a wide gap, and make the real one narrower still."], "structure": {"cell": {"a": 12.135, "b": 6.966, "c": 16.102, "beta": 104.74}, "sites": [["Li", "4e", 0, 0.0729, 0.25], ["Nd", "8f", 0.0485, 0.4275, 0.4007], ["Nd", "8f", 0.1359, 0.1003, 0.6128], ["Nd", "8f", 0.2173, 0.0846, 0.9057], ["B", "4e", 0, 0.7156, 0.25], ["B", "8f", 0.1778, 0.2623, 0.2491], ["O", "4e", 0, 0.5214, 0.25], ["O", "8f", 0.0236, 0.1843, 0.8271], ["O", "8f", 0.0952, 0.1981, 0.1796], ["O", "8f", 0.1047, 0.4216, 0.5595], ["O", "8f", 0.17, 0.2266, 0.3326], ["O", "8f", 0.229, 0.1406, 0.7607], ["O", "8f", 0.2307, 0.4157, 0.9388], ["F", "8f", 0.0682, 0.0861, 0.4566]], "relaxed_in": "r²SCAN", "starting_structure": "a calculated one from the Materials Project"}, "values": {"refractive_index_at_long_wavelengths": 1.82, "electronic_permittivity": 3.31, "refractive_index_at_589_nm": 1.84, "refractive_index_at_589_nm_by_polarisation": {"along b": 1.83, "at 5° from a": 1.83, "nearly perpendicular to the ab plane": 1.86}, "birefringence_at_long_wavelengths": 0.028, "birefringence_at_589_nm": 0.029, "abbe_number": 52, "onset_of_direct_absorption_at_1_per_μm_eV": 6.37, "onset_above_band_gap_eV": 0.38, "onset_of_direct_absorption_at_10_per_μm_eV": 6.81, "direct_absorption_at_589_nm_per_μm": 0, "efficiency_of_an_ideal_solar_cell_0.5_μm_thick_by_direct_absorption_percent": 0.0}, "ground_state": {"method": "r²SCAN", "program": "our DFT code", "energy_above_hull_meV_per_atom": 0, "magnetic_order_without_4f_moments": "none"}, "notes_on_the_results": {"notes": ["Every transition is moved up by 1.14 eV, which makes the least direct gap 6.04 eV, as in HSE06. The band gap in HSE06 is 5.99 eV, and without phonons nothing is absorbed between the two.", "The transition across r²SCAN's least direct gap, at a point near k = (0.02, 0, −0.2), is forbidden or nearly so: its Kane energy 2|p|²/m is under 0.01 eV. The first transition at that point whose mean Kane energy is 1 eV or more lies 0.85 eV higher.", "Direct absorption that is under 1 per μm, but can still matter in a thick piece, begins at the least direct gap of 6.04 eV.", "Some polarisation reaches 1 per μm at 6.33 eV, and at 6.42 eV all of them do, a spread of 0.09 eV. The first polarisation lies at 23° from c and the last along b, 90° apart.", "Up to 13 eV, the mean ε₂, smoothed by 0.1 eV, has a peak of 5.1 at 10.1 eV.", "The onsets share the error of HSE06's gap. In our tests on crystals other than halides to which it gave 4 to 6 eV, HSE06 missed 14 measured band gaps by 0.4 eV on average, nearly always too narrow, and 28 edges of absorption by as much, either way."]}, "run_times": {"this_property": ["Our DFT code, HSE06 single point with band energies (50 atoms, 9 k-points, bands at 8 k-points): 15 min on 16 vCPUs (AMD EPYC).", "Our DFT code, r²SCAN single point with independent-particle optics, 2 runs (50 atoms, 30 k-points): 47 s (1 k-point for the optics, 151 empty bands) and 13 min (203 empty bands, k·p interpolation between the k-points) on 16 vCPUs (AMD EPYC).", "Together these used 7.6 vCPU-hours."]}}